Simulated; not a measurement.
{"formula": "Y4GeN3", "space_group": "P6_3/mmc", "property": "electric field gradients and quadrupole couplings", "method": {"name": "r²SCAN", "program": "dft", "known_error": "In our tests on 74 crystals, 83 quadrupole couplings of various elements lay typically 10% from the measured ones, and within 25% four times in five, though small ones can be far off."}, "notes": ["The gradients are for atoms at rest. Vzz is the tensor's principal value of largest size. A coupling is the size of eQVzz/h, for the isotope's tabulated quadrupole moment Q (Stone, IAEA, INDC(NDS)-0833, 2021). A site's number counts its element's sites in the structure's order."], "caution": "Some of these results are doubtful; see the notes after them.", "values": {"sites": {"Y1": {"Vzz_1e21_V_per_m2": 0.27, "asymmetry": 0.0}, "Y2": {"Vzz_1e21_V_per_m2": 0.05, "asymmetry": 0.0}, "Ge": {"Vzz_1e21_V_per_m2": -24.6, "asymmetry": 0.0, "isotope": "73Ge", "quadrupole_coupling_size_MHz": 117, "highest_NQR_line_MHz": 19.4}, "N1": {"Vzz_1e21_V_per_m2": 0.35, "asymmetry": 0.0, "Vzz_axis": "along c", "isotope": "14N", "quadrupole_coupling_size_MHz": 0.175, "highest_NQR_line_MHz": 0.132}, "N2": {"Vzz_1e21_V_per_m2": 0.2, "asymmetry": 0.0, "Vzz_axis": "along c", "isotope": "14N", "quadrupole_coupling_size_MHz": 0.1, "highest_NQR_line_MHz": 0.075}}}, "structure": {"cell": {"a": 3.49, "c": 25.625}, "sites": [["Y", "4e", 0, 0, 0.1611], ["Y", "4f", "1/3", "2/3", 0.0535], ["Ge", "2c", "1/3", "2/3", 0.25], ["N", "2a", 0, 0, 0], ["N", "4f", "1/3", "2/3", 0.6123]], "relaxed_in": "r²SCAN", "starting_structure": "a calculated one from the Open Quantum Materials Database"}, "ground_state": {"method": "r²SCAN", "program": "dft", "energy_above_hull_meV_per_atom": 75, "magnetic_order": "none"}, "notes_on_the_results": {"notes": ["By Löwdin's projections, N1's p orbital along the axis of Vzz holds 1.41 electrons, and the two across it 1.43 each on average; N2's p orbital along the axis of Vzz holds 1.42 electrons, and the two across it 1.42 each on average. These counts move charge from anions to cations, so they compare only between sites with like neighbours, and to about 0.03 electron. In our tests an imbalance of under 0.2 electron followed the gradient poorly.", "At Y1, Y2 and Ge, a coarser mesh of k-points may change the gradient by up to a quarter, or by 0.04 × 10²¹ V/m² where it is small."]}, "run_times": {"this_property": ["r²SCAN single point with electric field gradients (16 atoms, 972 k-points): 10 s on 16 vCPUs (AMD EPYC).", "r²SCAN single point with electric field gradients (16 atoms, 392 k-points): 19 s on 4 vCPUs (AMD EPYC).", "r²SCAN single point (16 atoms, 392 k-points): 30 s on 4 vCPUs (AMD EPYC).", "Together these used 5.9 vCPU-minutes."]}}